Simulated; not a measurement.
{"formula": "Ca2Rh5AlSi2", "space_group": "P4/mbm", "property": "plasma frequency and Fermi velocity", "method": {"name": "r²SCAN", "program": "The DFT code and BoltzTraP2 26.3.1", "known_error": "In our tests on 28 metals, its plasma frequencies missed the measured ones by 13% in the median and were mostly too high, most of all in the magnets Fe and FeSn, at 1.7 and 2.6 times the measured."}, "notes": ["BoltzTraP2 interpolated the bands from 462 irreducible k-points. The sums over the Fermi surface are at 300 K, without spin–orbit coupling. The plasma frequency is Drude's, unscreened. All electrons are taken to have one mean free path λ, which isn't calculated. Correlations that make electrons heavier are left out."], "values": {"plasma_frequency_eV": 2.91, "rms_fermi_velocity_1e5_m_per_s": 4.63, "resistivity_times_mean_free_path_1e-16_ohm_m2": 28.5, "lowest_plasma_frequency_eV": 2.6, "highest_plasma_frequency_eV": 3.44, "resistivity_times_mean_free_path_along_best_axis_1e-16_ohm_m2": 18.6, "resistivity_times_mean_free_path_along_worst_axis_1e-16_ohm_m2": 38.9}, "structure": {"cell": {"a": 9.965, "c": 3.166}, "sites": [["Ca", "4g", 0.173, 0.673, 0], ["Rh", "2c", 0, 0.5, 0.5], ["Rh", "8j", 0.0677, 0.2067, 0.5], ["Al", "2a", 0, 0, 0], ["Si", "4g", 0.3724, 0.8724, 0]], "relaxed_in": "r²SCAN", "starting_structure": "a calculated one from the Alexandria database"}, "ground_state": {"method": "r²SCAN", "program": "dft", "energy_above_hull_meV_per_atom": 41, "magnetic_order": "none"}, "notes_on_the_results": {"notes": ["The plasma frequency is 2.60 eV in the ab plane and 3.44 along c, with a root mean square of 2.91. On their own k-mesh, these sums have 0.24 states per eV and atom at the Fermi level.", "The resistivity times λ is 38.9 × 10⁻¹⁶ Ω m² in the ab plane and 18.6 along c, with a harmonic mean of 28.5."]}, "run_times": {"this_property": ["r²SCAN single point with band energies, 7 runs (20 atoms, 144 k-points): from 18 s (bands at 42 k-points) to 77 s (bands at 84 k-points) on 16 vCPUs (Intel Xeon), summing to 4.4 min.", "BoltzTraP2, band interpolation and Boltzmann transport, 4 runs (20 atoms): from 4 s (10 bands, 42 irreducible k-points) to 5 s (10 bands, 462 irreducible k-points) on 4 vCPUs (AMD EPYC), summing to 17 s.", "Together these used 72 vCPU-minutes."]}}